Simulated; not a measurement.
{"formula": "Ca2CuSn6", "space_group": "Amm2", "property": "relaxed structure and formation energy", "method": {"name": "r²SCAN", "program": "dft", "known_error": "On alloys and other crystals with few anions or none in our tests, it missed measured formation enthalpies by 0.05 eV per atom and volumes by 1.5% on average. Its competing phases and elements may have used any of our builds. Put on one zero, their energies agreed within 0.13 meV per atom in nine of ten, but about one magnetic run in fifty ended in another state."}, "notes": ["A learned potential took the relaxation's first steps, and DFT finished it. No distortion of lower symmetry was looked for, except any that an order of spins or orbitals brings, so the crystal may be unstable against one.", "The values with spin–orbit coupling rest on a further run, with no atom moved. All the others leave it out.", "The hull is built from a list of measured and predicted phases of these elements, in the same method. Most of those were relaxed by a learned potential and then loosely by DFT, which in a few left the potential's cell as it was.", "In our tests the cohesive energies of 22 transition metals missed by 0.4 eV per atom on average, and a compound carries its elements' errors in proportion.", "The states at the Fermi level are averaged over about 0.1 eV.", "A label such as Ca1 counts that element's sites, in the structure's order.", "The formation energy is relative to fcc Ca, fcc Cu and grey Sn.", "Our list of phases has no other structure of this formula, so none was compared.", "r²SCAN puts grey tin, the reference for Sn, about 0.1 eV per atom too far below white tin, the metal (against the real difference in Mehl et al., arXiv:2010.07168). So a metal's formation energy can be about 0.1 eV too high for each Sn atom, as our fit to measured intermetallics also finds, with a wide scatter. That changes its energy above the hull only where elemental Sn is a competing phase."], "structure": {"cell": {"a": 4.482, "b": 4.432, "c": 23.971}, "sites": [["Ca", "2a", 0, 0, 0], ["Ca", "2a", 0, 0, 0.341], ["Cu", "2b", 0.5, 0, 0.5567], ["Sn", "2a", 0, 0, 0.6141], ["Sn", "2a", 0, 0, 0.7348], ["Sn", "2b", 0.5, 0, 0.1148], ["Sn", "2b", 0.5, 0, 0.2359], ["Sn", "2b", 0.5, 0, 0.4516], ["Sn", "2b", 0.5, 0, 0.8769]], "relaxed_in": "r²SCAN", "before_relaxation": {"source": "a calculated one from the Alexandria database", "space_group": "Amm2", "cell": {"a": 4.557, "b": 4.469, "c": 23.872}, "sites": [["Ca", "2a", 0, 0, 0], ["Ca", "2a", 0, 0, 0.3445], ["Cu", "2b", 0.5, 0, 0.5572], ["Sn", "2a", 0, 0, 0.6156], ["Sn", "2a", 0, 0, 0.739], ["Sn", "2b", 0.5, 0, 0.1173], ["Sn", "2b", 0.5, 0, 0.2407], ["Sn", "2b", 0.5, 0, 0.4508], ["Sn", "2b", 0.5, 0, 0.8729]]}}, "values": {"formation_energy_eV_per_atom": -0.329, "energy_above_hull_meV_per_atom": 39, "cohesive_energy_eV_per_atom": 3.4, "band_gap_eV": 0.0, "states_at_fermi_level_per_eV_per_atom": 0.34, "unenhanced_sommerfeld_coefficient_mJ_per_K2_per_mol_of_atoms": 0.8, "density_g_per_cm3": 5.97, "volume_Å3_per_atom": 26.45, "magnetic_order": "none", "formation_energy_with_spin_orbit_eV_per_atom": -0.329, "band_gap_with_spin_orbit_eV": 0.0, "states_at_fermi_level_with_spin_orbit_per_eV_per_atom": 0.34, "dimensions_of_bonding": 3, "is_polar": true, "nearest_neighbours_Å": {"Cu–Sn": 2.52, "Sn–Sn": 2.85, "Ca–Sn": 3.27}, "neighbours": {"Ca1": "10 Sn at 3.36 to 3.71 Å and 4 Cu at 3.43 Å", "Ca2": "10 Sn (4 at 3.27, 4 at 3.37 and 2 at 3.47 Å)", "Cu": "5 Sn (1 at 2.52, 2 at 2.62 and 2 at 2.63 Å) and 4 Ca at 3.43 Å", "Sn1 and Sn3": "2 Cu at 2.62 to 2.63 Å, 5 Sn at 2.89 to 3.15 Å and 2 Ca at 3.52 to 3.55 Å", "Sn2 and Sn4": "5 Sn at 2.89 to 3.15 Å and 2 Ca at 3.37 Å", "Sn5": "1 Cu at 2.52 Å, 2 Sn at 2.85 Å and 6 Ca (4 at 3.36 and 2 at 3.47 Å)", "Sn6": "2 Sn at 2.85 Å (102° apart) and 6 Ca (4 at 3.27 and 2 at 3.71 Å)"}, "lowest_mixture_of_other_formulas": [{"formula": "CaSn2", "space_group": "R-3m", "share_of_atoms": 0.5, "formation_energy_eV_per_atom": -0.548, "structure_is_by_analogy": true}, {"formula": "CaCu2Sn2", "space_group": "C2/m", "share_of_atoms": 0.278, "formation_energy_eV_per_atom": -0.338, "structure_is_from": "the Materials Project"}, {"formula": "Sn", "share_of_atoms": 0.222}], "energy_above_that_mixture_meV_per_atom": 39}, "notes_on_the_results": {"notes": ["The relaxed crystal is itself among the listed phases, one from Alexandria.", "No moments survive from a start with parallel spins."]}, "run_times": {"relaxation_and_ground_state": ["The learned potential PET-MAD, first guess at the structure, which DFT may not use (9 atoms): 15 s on 4 vCPUs (AMD EPYC).", "r²SCAN single point, 4 runs (9 atoms): from 14 s (160 k-points, light settings) to 30 s (160 k-points, spin-polarised, light settings) on 4 vCPUs (AMD EPYC), summing to 93 s.", "r²SCAN relaxation (9 atoms, 243 k-points, 5 steps): 19 s on 16 vCPUs (AMD EPYC).", "r²SCAN single point with band energies (9 atoms, 243 k-points, bands at 177 k-points): 24 s on 16 vCPUs (AMD EPYC).", "r²SCAN single point with density of states (9 atoms, 100 k-points, 800-point k-mesh for the density of states): 23 s on 16 vCPUs (AMD EPYC).", "r²SCAN+SOC single point with density of states (9 atoms, 100 k-points, 800-point k-mesh for the density of states): 48 s on 16 vCPUs (AMD EPYC).", "Together these used 38 vCPU-minutes."]}}